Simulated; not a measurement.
{"formula": "AgCd2GaSe4", "space_group": "I-42m", "property": "point defect", "of": {"defect": "Cd vacancy"}, "method": {"name": "r²SCAN+rVV10 supercell at one k-point, searched from several starting structures in PBEsol, corrected for its size, and set against HSE06's band edges", "program": "VASP 6.6.1, with our DFT code for the band edges and the permittivity, and pydefect 0.10.1 for the correction", "known_error": "This sort of defect wasn't checked systematically, but donors' levels deeper than 0.1 eV were 0.4 eV from measured ones on average, and anion vacancies' 0.6 eV, and localised holes were up to 0.8 eV too deep; formation energies were 0.5 eV off for Schottky and Frenkel pairs, nearly all in halides, and a like calculation of neutral oxygen vacancies was 0.8 eV off."}, "notes": ["Charges from +4 to −2 were calculated, in a supercell of 48 atoms whose images lie 11.2 Å apart. There, at one mean-value k-point, away from Γ, VASP relaxed 35 defect structures with PBEsol, and then, with r²SCAN+rVV10, the best at each charge that the defect held. A relaxation stops, often at its first step in the second functional, once it is predicted to gain under 4 meV more in the first or 8 meV in the second, and that gain is counted. One that runs out of steps may have up to 50 meV left. The size correction (after Kumagai and Oba) uses a static permittivity of 10.1 to 10.2 by axis.", "At a charge of 0 or above, the vacancy's holes can bond the anions around it in many ways. So further starting structures brought those anions together, or moved one towards the empty site. The most promising new structures, if any, were also relaxed in r²SCAN+rVV10, and count where it finds them clearly lower. A still lower one isn't ruled out.", "Only the nearest neighbours are listed, so longer bonds may be left out.", "The remaining notes are on the crystal's structure and ground state.", "r²SCAN+rVV10 puts Cu's and Ag's filled d levels too high, so such a compound's gap is typically 0.6 to 1.1 eV too narrow, and can close."], "caution": "Some of these results are doubtful; see the notes after them.", "values": {"host_band_gap_eV": 1.44, "stable_charges": [0, -1, -2], "further_charges_may_be_stable": true, "transition_levels": [{"charges": "0/-1", "above_valence_band_eV": null, "below_conduction_band_eV": null}, {"charges": "-1/-2", "above_valence_band_eV": 0.73, "below_conduction_band_eV": 0.72, "kind": "hole localised at the defect"}], "formation_energy_with_fermi_level_at_valence_band_top_eV": {"+2": 1.96, "0": null, "-1": 1.99, "-2": 2.71}, "formation_energy_with_fermi_level_in_mid_gap_eV": 1.27, "growth_for_these_energies": {"favours_the_defect": "most", "chemical_potentials_from_elements_at_0_K_eV": {"Cd": -1.42}, "in_equilibrium_with": ["solid CdSe from the Materials Project", "solid AgGaSe₂ from the Materials Project", "solid AgSe₂ (structure by analogy)", "solid CdGa₂Se₄ from the Materials Project"]}, "opposite_growth": {"chemical_potentials_from_elements_at_0_K_eV": {"Cd": -1.01}, "in_equilibrium_with": ["elemental Ag", "solid AgGaSe₂ from the Materials Project", "solid CdGa₂Se₄ from the Materials Project"], "adds_to_formation_energy_eV": 0.41}, "unpaired_electrons": {"-1": 1, "-2": 0}}, "structure": {"cell": {"a": 6.053, "c": 11.533}, "sites": [["Ag", "2a", 0, 0, 0], ["Cd", "4d", 0, 0.5, 0.25], ["Ga", "2b", 0, 0, 0.5], ["Se", "8i", 0.2334, 0.2334, 0.383]], "relaxed_in": "r²SCAN+rVV10", "starting_structure": "a calculated one from the Alexandria database"}, "ground_state": {"method": "r²SCAN+rVV10", "program": "our DFT code", "energy_above_hull_meV_per_atom": 2, "magnetic_order": "none"}, "notes_on_the_results": {"notes": ["Aligned by the mean electrostatic potential, HSE06's valence-band top lies 0.33 eV below r²SCAN+rVV10's, and its conduction-band bottom 0.26 eV above r²SCAN+rVV10's, whose gap is 0.85 eV with the supercell's settings. Unless it is said below, a deep level stays put while those edges move, so its depth changes by that edge's shift.", "The level (0/−1) isn't given: a further hole may well be held like the one before it, but this method can't show how deeply. At the level (−1/−2) the hole is localised on and around one Se (one with 1 Ag, 1 Cd and 1 Ga neighbours). Its energy is taken from the orbital that it empties, in the distorted cell with that orbital filled, since r²SCAN would spread it out, and moves with the valence-band top from r²SCAN to HSE06. In our tests holes that spread this far over their neighbours came out 0.2 to 0.3 eV too deep in a cell of the usual size. It isn't known whether the defect can turn positive.", "At a charge of −2, its 4 nearest Se (at first 2.64 Å away) move about 0.3 Å inwards. At a charge of −1 the defect has the localised hole. 31% of its orbital is on one Se, with 21% on one Ag and 12% on another Se nearby. The first Se's bond to Ga, of 2.36 Å, lengthens by 0.05 Å, its bond to Cd, of 2.60 Å, lengthens by 0.06 Å, and its bond to Ag, of 2.62 Å, shortens by 0.02 Å. The Se moves 0.24 Å relative to those neighbours.", "At a charge of +2 it or the atoms near it can rearrange, but the best such structure that was found misses being stable by 0.03 eV where it comes nearest: one Se atom nearby moves 2.3 Å, into the empty site, and then has 2 Se at 2.42 Å.", "These energies put the crystal 2 meV per atom above its competing phases of other formulas, which is within the functional's error, so it is taken as level with them, which narrows the chemical potentials' range or fixes them.", "The following capture's numbers are only for information, and aren't settled, since the carrier is loosely trapped, and in GaN such a one's emission came out 0.8 eV too low. At a charge of −1 the defect can capture an electron from the conduction-band bottom, which frees 0.72 eV. The atoms then move, by 4.1 amu^½ Å in mass-weighted distance, and give 0.25 eV to phonons, so the emission peaks at 0.46 eV. Of that relaxation, 0.08 eV is the correction for the cell's size, mostly for the ions' polarisation beyond it. The motion and its forces are only those within the cell. By the forces that set off that motion, the phonons' mean energy is 18 meV, and so the Huang–Rhys factor is 14. That makes the band 0.16 eV wide at half its height in the cold, and 0.28 eV at 300 K. The two states' parabolas cross 0.21 eV up, which is the classical barrier to capture without light. Any error in HSE06's gap passes into these energies.", "These further numbers aren't settled. By r²SCAN+rVV10's own states, at +4, +3, +2, +1, 0, −1 and −2, without the trapped one, (+2/0) lies 0.04 eV above the valence-band top, and (0/−1) lies 0.32 eV above the valence-band top. A carrier in a wide orbital is counted from its band edge there, and moves with it from r²SCAN to HSE06. The energy of so spread a hole depends on the cell. At its one k-point, the perfect crystal's highest filled level lies 0.20 eV below the valence-band top.", "These numbers aren't settled, and are only for information. With the Fermi level at the valence-band top, the formation energy came out at 1.92 eV or less at a charge of 0. A bound isn't a run's energy, but that of the next charge with a weakly bound carrier added.", "With the Fermi level less than 0.09 eV below the conduction-band bottom its energy is below zero, so it would form until it had pushed the Fermi level back."]}, "run_times": {"this_property": ["Our DFT code, r²SCAN single point, 2 runs (8 atoms): 9 s (75 k-points) and 14 s (200 k-points) on 4 vCPUs (AMD EPYC).", "Our DFT code, r²SCAN single point with band energies, 3 runs (8 atoms, 5×5×5 k-mesh): from 10 s (bands at 3 k-points) to 25 s (bands at 70 k-points) on 4 vCPUs (AMD EPYC), summing to 47 s.", "Our DFT code, HSE06 single point with band energies (8 atoms, 75 k-points, bands at 1 k-point): 47 s on 16 vCPUs (AMD EPYC).", "Our DFT code, r²SCAN DFPT Γ-point phonons, permittivity and Born charges with their ground state (8 atoms, 5×5×5 k-mesh, further k-points of its own for the field's response): 67 s on 16 vCPUs (AMD EPYC).", "pydefect, finite-size charge corrections, 40 runs: 1 to 5 s each on 4 vCPUs, summing to 1.7 min.", "Its runs, timed or not, include those on the perfect crystal, and any on an element, but not those behind its hull of competing phases."]}}